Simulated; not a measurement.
{"fragment": "Ni(CH2CHCH2)(CH2CHCH)", "formula": "NiC6H9", "face": "δ-Ni₂Si(100)", "about": "Part of a network of reactions for the thermal atomic layer deposition of Ni2Si on itself. The slab was cut from the crystal at rev-vdW-DF2's lattice (a = 5.016, b = 3.715, c = 7.040 Å), and is 6.9 Å thick, with its lowest 44% of atoms held and Ni outermost. In rev-vdW-DF2 it had the lowest surface energy, by only 1 to 3%, of 57 endings of 9 low-index faces that aren't polar, each in its smallest cell, at chemical potentials midway between those of the film's equilibria with its two neighbouring solids. In rev-vdW-DF2's tests of this slab with Cl, CO and an adatom, a finer k-mesh than the energies' moved an energy of adsorption by up to 0.007 eV (0.5%), a wider cell (where the site was the same) by 0.009 eV (0.7%), and more held layers by 0.07 eV (5.0%), where the percentages are of those energies' mean size. The film is taken to be this form of the crystal, though it may grow in another, or be amorphous.", "method": "Plane-wave PAW DFT. rev-vdW-DF2 made the structures and vibrations, from starts that learned potentials proposed, and r²SCAN+rVV10, optB88-vdW and RPBE are single points on those structures. optB88-vdW is close kin to rev-vdW-DF2, so their agreement shows little, and RPBE has no dispersion, so it binds large fragments too weakly. A star marks what is adsorbed. Each fragment is alone in its cell on a clean face, where a film that grows is crowded and rough. Energies are electronic, with no zero-point energy unless they say so. The slab is Ni48Si24, with its lowest 32 atoms held, in a cell of 1.05 nm² by 22.5 Å, with a dipole correction. Its k-mesh is 2×2 shifted for structures and 3×3 for energies, which are extrapolated from a Gaussian smearing of 0.2 eV. Each energy had a search for lower electronic states. rev-vdW-DF2's also tested for a magnet, and the other methods have spin only where it found one. Free molecules and solids were relaxed in rev-vdW-DF2 too, in cells and meshes of their own, and each method has one cutoff for them and the slab. Atoms count as bonded within 1.22 times the sum of their covalent radii plus 0.1 Å, and hollows of different stacking aren't told apart. Wavenumbers are with the slab held still, so by the reduced mass the stretch of a bond to one of its atoms is too low, by up to about half where that atom is much the lighter.", "search": "The learned potential PET-MAD relaxed 112 starts, which were made by docking it at random sites. It then tried 96 changes to the lowest. Another learned potential relaxed 144 more starts. DFT relaxed 5 of the proposed structures.", "known_errors": ["Against 9 binding energies of H, O and small molecules on Ru, Rh and Ir, derived from measurements, the mean absolute error was 0.33 eV (29% of the mean size) in rev-vdW-DF2, 0.49 (43%) in r²SCAN+rVV10, 0.33 (29%) in optB88-vdW and 0.29 (25%) in RPBE. In rev-vdW-DF2, all of them were too strong. RPBE's error is mostly that of NH₃ and two alkanes, which it binds too weakly or not at all. In rev-vdW-DF2, 7 differences between them of over 0.2 eV (0.61 on average) were 25% off, and 100% had the right sign. So rev-vdW-DF2 missed our pass mark (0.2 eV and 25%, with differences under 50% off and 85% right in sign). Trends between faces are barely tested. No measured case had a halogen, a precursor or a large ligand, or was on Mo or a compound.", "In all 26 whole reactions that were checked against tabulated enthalpies (of metal halides, carbonyls and RuO₄), all four methods put the way from the gaseous precursor to the film too far uphill, by a mean 1.6 to 1.9 eV a molecule (47% to 57% of the mean size). Their spread doesn't show this error, and how it's shared among the steps is unknown.", "A random 75 early fragments were searched again, about three times as hard and from another seed. In rev-vdW-DF2 that found a state over 0.1 eV lower (3% of a mean formation energy) in 6 of them, by at most 0.8 eV. The larger ones among them had had about 50 to 65 starts on PET-MAD, where later ones have 112."], "first_starts_that_became_something_else_on_PET-MAD": {"Ni(CH2CHCH2)* + CH2CHCH*": 1}, "formation_energy_eV": {"reaction": "Ni(solid) + 6 CH4(g) → Ni(CH2CHCH2)(CH2CHCH)* + 7.5 H2(g)", "rev-vdW-DF2": 4.81, "r²SCAN+rVV10": 5.29, "optB88-vdW": 4.92, "RPBE": 6.91, "range": "2.10 eV, 38% of their mean size (0.48 eV without RPBE)", "signs": "agree"}, "in_rev-vdW-DF2": {"bonded": "Ni to 4 Ni and 2 Si; C to 1 Ni (×3); C to 2 Ni; C to 1 Ni and 1 Si", "bonds_to_the_slab_Å": {"Ni1–Si(s)": [2.27, 2.33], "Ni1–Ni(s)": [2.5, 2.53, 2.69, 2.73], "C5–Ni(s)": [2.11], "C7–Ni(s)": [2.14, 2.17], "C10–Ni(s)": [2.1], "C10–Si(s)": [2.11], "C12–Ni(s)": [2.06], "C14–Ni(s)": [1.99]}, "own_bonds_Å": {"Ni1–C2": 2.0, "C2–C5": 1.44, "C5–C7": 1.45, "Ni1–C10": 2.02, "C10–C12": 1.44, "C12–C14": 1.49}, "bader_charge_e": -0.89, "bader_charges_e": {"Ni1": 0.14, "C2": -0.13, "C5": -0.09, "C7": -0.22, "C10": -0.56, "C12": -0.09, "C14": -0.17}, "work_function_eV": {"clean": 4.95, "with_it": 4.28}, "d_band_centre_of_the_bonded_atoms_when_clean_eV": -1.55, "largest_move_of_a_slab_atom_Å": 0.61, "wavenumbers_cm-1": "77 99 104 132 162 181 198 205 306 319 370 390 398 413 422 463 483 591 673 729 742 860 870 894 912 918 949 951 965 1056 1154 1175 1186 1193 1331 1350 1378 1399 1431 2871 2906 2936 2961 2982 2997 3011 3028 3067", "poses_and_their_eV_above_it_on_the_structures_mesh": [["Ni to 4 Ni and 2 Si; C to 1 Ni (×3); C to 2 Ni; C to 1 Ni and 1 Si", 0.0], ["Ni to 4 Ni and 2 Si; C to 1 Ni (×3); C to 2 Ni; C to 1 Ni and 1 Si", 0.02], ["Ni to 4 Ni and 2 Si; C to 1 Ni (×2); C to 2 Ni (×2); H to 1 Ni", 0.1], ["Ni to 4 Ni and 2 Si; C to 2 Ni; C to 1 Ni and 1 Si; C to 1 Ni (×2)", 0.12], ["Ni to 4 Ni and 2 Si; C to 2 Ni; C to 1 Ni and 1 Si; C to 1 Ni (×2)", 0.15]], "structure_Å": "Ni1 0.00 0.00 0.53; C2 -0.78 -0.24 2.35; H3 -0.22 0.42 3.02; H4 -0.65 -1.31 2.57; C5 -2.10 0.20 1.99; H6 -2.32 1.26 2.17; C7 -3.24 -0.66 1.75; H8 -4.20 -0.23 2.07; H9 -3.09 -1.71 2.08; C10 1.85 0.09 1.33; H11 2.24 -0.75 1.92; C12 2.31 1.38 1.78; H13 3.07 1.35 2.57; C14 1.53 2.64 1.73; H15 0.54 2.53 2.21; H16 2.08 3.47 2.21; Ni(s) -0.57 -0.39 -1.88; Ni(s) 1.25 1.37 -1.42; Si(s) 1.81 -0.76 -0.61; Si(s) -0.94 1.78 -0.66; Ni(s) 0.20 -2.44 -0.68; Ni(s) -2.46 0.10 -0.09; Ni(s) -4.18 -1.68 0.09; Ni(s) 3.33 0.87 0.05; Ni(s) 0.70 3.32 0.05"}, "run_times": ["a search for a fragment's poses with the learned potential PET-MAD (88 atoms): 661 s on 16 vCPUs (AMD EPYC).", "relaxations with a learned potential, and not DFT (88 atoms): 31 s on one shared H100.", "rev-vdW-DF2 relaxation of a slab, 6 runs (72 to 88 atoms): 23 to 661 s each on 16 vCPUs (AMD EPYC, Intel Xeon).", "rev-vdW-DF2 single point on a slab, with a search for lower electronic states, 3 runs (72 to 88 atoms): 21 to 380 s each on 16 vCPUs (AMD EPYC, Intel Xeon).", "r²SCAN+rVV10 single point on a slab, with a search for lower electronic states, 2 runs (72 to 88 atoms): 89 to 299 s each on 16 vCPUs (AMD EPYC, Intel Xeon).", "optB88-vdW single point on a slab, with a search for lower electronic states, 2 runs (72 to 88 atoms): 32 to 46 s each on 16 vCPUs (AMD EPYC).", "RPBE single point on a slab, with a search for lower electronic states, 2 runs (72 to 88 atoms): 26 to 48 s each on 16 vCPUs (AMD EPYC, Intel Xeon).", "rev-vdW-DF2 force constants of an adsorbate by finite differences in the DFT code, 3 runs (88 atoms): 370 to 516 s each on 16 vCPUs (AMD EPYC)."]}